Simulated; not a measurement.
{"conductor": "Ru (hcp)", "boundary": "(10-13)[1-210] symmetric tilt boundary", "disorientation_deg": 62, "guest": "W", "series": ["The resistance that guests add to the (10-13)[1-210] symmetric tilt boundary of Ru (hcp)", "The resistance that W adds to conductors' grain boundaries"], "method": "Landauer transmission at zero bias between two semi-infinite perfect crystals, from plane-wave PAW DFT in our DFT code, in r²SCAN, PBEsol and LAK (the meta-GGA of Lebeda, Aschebrock and Kümmel), all on one structure. The junction's potential comes from a slab of 78 atoms, with about 15 Å or more of each crystal, k-points that span 38 Å or more, a Gaussian smearing of 0.1 eV and no search for lower electronic states. Each crystal's potential comes from a bulk run of its own. The plane waves fade out smoothly around 450 eV in r²SCAN, 360 eV in PBEsol and 570 eV in LAK. The conductance per area, G, is averaged over the electrons' energies at 300 K, with the atoms at rest, and is summed over 1,270 inequivalent k-points in r²SCAN, which the program refined. With G₁ and G₂ the perfect crystals' ballistic conductances, the specific resistance is 1/G − (1/G₁ + 1/G₂)/2, a formula that takes the arriving electrons' directions to be randomised. 1 fΩ m² is 10⁻¹⁵ Ω m². Those sizes and methods are of the cell with 4.5 guests per nm². The clean boundary has the same cutoffs, in its own repeat.", "structure_found_by": "The clean boundary is flat, ordered and at 0 K. 1,768 trials on interatomic potentials, ranked by the learned potential PET-MAD, proposed its forms. r²SCAN relaxed the best in a periodic bicrystal, whose boundaries are about 13 Å apart, and this is the lowest that ended soundly, or the simplest that ties with it. It was then set between two perfect crystals at r²SCAN's lattice, which were held at the offset of that bicrystal's grains, and r²SCAN relaxed the 18 Å between them again, in a slab with about 7 Å or more of each. At 1.5 guests per nm², a learned potential proposed the guest's sites, r²SCAN relaxed 7 of them, and the lowest sound one was taken. Each denser cell starts from that site in a smaller repeat, with no new search, so it needn't be the lowest form at its coverage, and whether it would form wasn't calculated. Every cell was relaxed as a bicrystal with guests at one of its two boundaries, whose grains could part and slide, and then between perfect crystals as the clean one was. The guests are an ordered array, and not a random one. The dilute guest had no moment over 0.1 μB, so no cell has spin.", "tests": "On 15 ordered grain boundaries in 11 conductors, 25 Å of each crystal in the slab changed the resistance by at most 0.5%. Relaxing a region about 10 Å thicker around each of those boundaries changed its resistance by at most 2%. As a second code, SIESTA with TBtrans repeated 200 of our smaller ordered boundaries in PBEsol, on the same structures and by the same formula. Of those, 95 had a guest, and 183 were drawn at random. It gave no result on 2 more. Our DFT code's whole resistance differed from SIESTA's by a median 1.3%, and by at most 20%. In seven null tests, in which the guest was the host's own atom in a shaken supercell, the resistance came within 1.5% of the clean boundary's, and our margin for a real change is twice that. Without the refined run, what the guests add in the main method moved by a median 0.2% of the clean boundary's resistance, and by at most 3%, in 51 cells of 19 cases. A null test at copper's coherent twin was then 3.6% off, so without that run the margin is 7% at a boundary that reflects under a tenth.", "lab_check": "We found no usable measurement of what a known amount of an impurity adds to a boundary's resistance. On elemental metals' clean boundaries this method missed its lab check, as in earlier studies, since real polycrystals resisted up to several times as much.", "the_dilute_site": {"about": "In r²SCAN, PBEsol and RPBE, on r²SCAN's structures, scaled to each method's lattice, at a fixed length and at 0 K. A negative energy favours the boundary over the guest's lowest site in the bulk. In 20 tests, twice the area moved such an energy by about 0.04 eV on average (3 to 6% of the mean size), and by 0.2 eV at most. The lab check above isn't of these energies.", "sort": "in place of Ru", "distance_from_the_boundary's_plane_A": 0.0, "segregation_energy_eV": {"r²SCAN": -0.28, "PBEsol": -0.31, "RPBE": -0.25}}, "by_coverage": [{"guests_per_nm2": 1.5, "guests'_spacing_along_their_rows_and_between_those_A": [8.1, 8.2], "doubts": ["Some of these results are doubtful; see the notes after them."], "results": {"r²SCAN": {"specific_resistance_fOhm_m2": 0.355, "conductance_per_fOhm_m2": 1.084, "perfect_crystal's_ballistic_conductance_per_fOhm_m2": 1.76, "percent_of_channels_reflected": 38.5, "program's_estimate_of_the_k_sum's_error_in_the_conductance_percent": 0.8}, "PBEsol": {"specific_resistance_fOhm_m2": 0.355, "conductance_per_fOhm_m2": 1.08, "perfect_crystal's_ballistic_conductance_per_fOhm_m2": 1.75, "percent_of_channels_reflected": 38.3, "program's_estimate_of_the_k_sum's_error_in_the_conductance_percent": 0.8}, "LAK": {"specific_resistance_fOhm_m2": 0.359, "conductance_per_fOhm_m2": 1.083, "perfect_crystal's_ballistic_conductance_per_fOhm_m2": 1.77, "percent_of_channels_reflected": 38.9, "program's_estimate_of_the_k_sum's_error_in_the_conductance_percent": 0.8}}, "clean_boundary's_specific_resistance_fOhm_m2": {"r²SCAN": 0.319, "PBEsol": 0.32, "LAK": 0.319}, "added_resistance_fOhm_m2": {"r²SCAN": 0.037, "PBEsol": 0.035, "LAK": 0.041}, "added_as_percent_of_the_clean": {"r²SCAN": 12, "PBEsol": 11, "LAK": 13}, "agreement": "All 3 methods with a value have it raise the resistance, by 11% to 13%.", "in_r²SCAN": {"guest's_neighbours_within_1.25_times_its_shortest_bonds_A": {"Ru": [2.72, 2.72, 2.73, 2.73, 2.73, 2.73, 2.74, 2.74, 2.76, 2.76, 2.76, 2.76]}, "widening_over_the_clean_boundary_A": 0.01, "grains'_slide_from_the_start_A": 0.0, "largest_change_in_a_distance_under_3.5_A_from_the_start_A": 0.01, "guest's_Bader_charge_e": 0.89}, "notes_on_the_results": {"doubts": ["In r²SCAN and PBEsol and LAK this cell or the clean one lacks the second, refined self-consistent run, so their difference is less sure.", "In the transmission's longer slab r²SCAN leaves a force of 0.16 eV/Å on a relaxed atom."]}}, {"guests_per_nm2": 2.25, "guests'_spacing_along_their_rows_and_between_those_A": [5.4, 8.2], "doubts": ["Some of these results are doubtful; see the notes after them."], "results": {"r²SCAN": {"specific_resistance_fOhm_m2": 0.379, "conductance_per_fOhm_m2": 1.055, "perfect_crystal's_ballistic_conductance_per_fOhm_m2": 1.76, "percent_of_channels_reflected": 40.0, "program's_estimate_of_the_k_sum's_error_in_the_conductance_percent": 0.8}, "PBEsol": {"specific_resistance_fOhm_m2": 0.378, "conductance_per_fOhm_m2": 1.052, "perfect_crystal's_ballistic_conductance_per_fOhm_m2": 1.75, "percent_of_channels_reflected": 39.8, "program's_estimate_of_the_k_sum's_error_in_the_conductance_percent": 0.8}, "LAK": {"specific_resistance_fOhm_m2": 0.385, "conductance_per_fOhm_m2": 1.051, "perfect_crystal's_ballistic_conductance_per_fOhm_m2": 1.76, "percent_of_channels_reflected": 40.4, "program's_estimate_of_the_k_sum's_error_in_the_conductance_percent": 0.9}}, "clean_boundary's_specific_resistance_fOhm_m2": {"r²SCAN": 0.319, "PBEsol": 0.32, "LAK": 0.319}, "added_resistance_fOhm_m2": {"r²SCAN": 0.061, "PBEsol": 0.058, "LAK": 0.066}, "added_as_percent_of_the_clean": {"r²SCAN": 19, "PBEsol": 18, "LAK": 21}, "agreement": "All 3 methods with a value have it raise the resistance, by 18% to 21%.", "in_r²SCAN": {"guest's_neighbours_within_1.25_times_its_shortest_bonds_A": {"Ru": [2.7, 2.71, 2.73, 2.73, 2.73, 2.73, 2.75, 2.75, 2.76, 2.76, 2.76, 2.76]}, "widening_over_the_clean_boundary_A": 0.02, "grains'_slide_from_the_start_A": 0.0, "largest_change_in_a_distance_under_3.5_A_from_the_start_A": 0.05, "guest's_Bader_charge_e": 0.89}, "notes_on_the_results": {"doubts": ["In r²SCAN and PBEsol and LAK this cell or the clean one lacks the second, refined self-consistent run, so their difference is less sure.", "In the transmission's longer slab r²SCAN leaves a force of 0.14 eV/Å on a relaxed atom."]}}, {"guests_per_nm2": 4.5, "guests'_spacing_along_their_rows_and_between_those_A": [2.7, 8.2], "doubts": ["Some of these results are doubtful; see the notes after them."], "results": {"r²SCAN": {"specific_resistance_fOhm_m2": 0.414, "conductance_per_fOhm_m2": 1.017, "perfect_crystal's_ballistic_conductance_per_fOhm_m2": 1.76, "percent_of_channels_reflected": 42.1, "program's_estimate_of_the_k_sum's_error_in_the_conductance_percent": 0.8}, "PBEsol": {"specific_resistance_fOhm_m2": 0.41, "conductance_per_fOhm_m2": 1.018, "perfect_crystal's_ballistic_conductance_per_fOhm_m2": 1.75, "percent_of_channels_reflected": 41.7, "program's_estimate_of_the_k_sum's_error_in_the_conductance_percent": 0.8}, "LAK": {"specific_resistance_fOhm_m2": 0.423, "conductance_per_fOhm_m2": 1.01, "perfect_crystal's_ballistic_conductance_per_fOhm_m2": 1.76, "percent_of_channels_reflected": 42.7, "program's_estimate_of_the_k_sum's_error_in_the_conductance_percent": 0.9}}, "clean_boundary's_specific_resistance_fOhm_m2": {"r²SCAN": 0.319, "PBEsol": 0.32, "LAK": 0.319}, "added_resistance_fOhm_m2": {"r²SCAN": 0.095, "PBEsol": 0.09, "LAK": 0.104}, "added_as_percent_of_the_clean": {"r²SCAN": 30, "PBEsol": 28, "LAK": 33}, "agreement": "All 3 methods with a value have it raise the resistance, by 28% to 33%.", "in_r²SCAN": {"guest's_neighbours_within_1.25_times_its_shortest_bonds_A": {"W": [2.7, 2.7], "Ru": [2.74, 2.74, 2.74, 2.74, 2.75, 2.75, 2.78, 2.78, 2.78, 2.78]}, "widening_over_the_clean_boundary_A": 0.05, "grains'_slide_from_the_start_A": 0.01, "largest_change_in_a_distance_under_3.5_A_from_the_start_A": 0.05, "guest's_Bader_charge_e": 0.72}, "notes_on_the_results": {"doubts": ["In r²SCAN and PBEsol and LAK this cell or the clean one lacks the second, refined self-consistent run, so their difference is less sure.", "In the transmission's longer slab r²SCAN leaves a force of 0.14 eV/Å on a relaxed atom."]}}], "the_boundary": {"about": "In r²SCAN, for the clean boundary in the periodic bicrystal. A bond joins atoms within 3.24 Å. An atom is disturbed if its neighbours lie, as a root mean square, over a tenth of the shortest bond from their places in either grain.", "lattice_constants_A": [2.704, 2.704, 4.262], "energy_J_m2": 0.772, "excess_volume_A3_per_A2": 0.11, "repeat's_area_A2": 22.2, "the_boundary's_plane_is": "a mirror", "disturbed_atoms_per_nm2": 18.0, "net_bonds_missing_per_nm2": 4.5, "shortest_distances_A": {"bicrystal": {"Ru–Ru": 2.51}, "bulk": {"Ru–Ru": 2.64}}}, "structure_at_4.5_guests_per_nm2": {"guest's_place_among_the_atoms_between_counted_from_0": 15, "repeat_in_the_plane_A": [[2.7041, 0.0, 0.0], [-1.3521, 8.2173, 0.0]], "lower_crystal": {"fills_the_heights_below_A": 4.31, "vectors_A": [[-2.7041, 0.0, 0.0], [1.3521, -8.2173, 0.0], [-1.3521, 2.0022, 1.2147]], "atoms_A": [["Ru", -0.676, 5.332, 6.233], ["Ru", 0.676, 4.894, 8.46]]}, "atoms_between_A": [["Ru", 0.676, 7.09, 4.818], ["Ru", 0.676, 3.321, 5.023], ["Ru", 0.676, 0.887, 6.029], ["Ru", -0.676, 5.323, 6.232], ["Ru", 2.028, 2.889, 7.25], ["Ru", 0.676, 7.338, 7.433], ["Ru", 0.676, 4.884, 8.457], ["Ru", 0.676, 1.109, 8.66], ["Ru", -0.676, 6.874, 9.642], ["Ru", 2.028, 3.115, 9.914], ["Ru", 2.028, 0.676, 10.86], ["Ru", 0.676, 5.126, 11.152], ["Ru", 0.676, 2.696, 12.141], ["Ru", -0.676, 7.15, 12.24], ["Ru", 2.028, 0.884, 13.501], ["W", -0.676, 4.708, 13.501], ["Ru", -0.676, 7.15, 14.762], ["Ru", 0.676, 2.696, 14.861], ["Ru", 0.676, 5.126, 15.85], ["Ru", 2.028, 0.676, 16.142], ["Ru", 2.028, 3.115, 17.088], ["Ru", -0.676, 6.874, 17.361], ["Ru", 0.676, 1.109, 18.342], ["Ru", 0.676, 4.885, 18.545], ["Ru", 0.676, 7.339, 19.569], ["Ru", 2.028, 2.889, 19.752], ["Ru", -0.676, 5.323, 20.77], ["Ru", 0.676, 0.887, 20.973], ["Ru", 0.676, 3.321, 21.979], ["Ru", 0.676, 7.091, 22.184]], "upper_crystal": {"fills_the_heights_above_A": 22.692, "vectors_A": [[2.7041, 0.0, 0.0], [-1.3521, 8.2173, 0.0], [1.3521, -2.0022, 1.2147]], "atoms_A": [["Ru", 0.676, 4.894, 18.542], ["Ru", -0.676, 5.332, 20.769]]}}, "run_times": ["r²SCAN relaxation between two leads, in our DFT code (54 atoms): 9 s on one H200.", "r²SCAN relaxation of a bicrystal and its third vector, in our DFT code, 4 runs (88 to 132 atoms): 27 to 130 s each on 32 vCPUs (AMD EPYC, Intel Xeon).", "r²SCAN relaxation between two leads, in our DFT code, 3 runs (54 to 162 atoms): 66 to 336 s each on 32 vCPUs (AMD EPYC, Intel Xeon).", "r²SCAN transmission in our DFT code, 4 runs (78 to 234 atoms): 558 to 7,610 s each on 32 vCPUs (AMD EPYC 9755, Intel Xeon).", "PBEsol transmission in our DFT code, 3 runs (78 to 234 atoms): 1,556 to 6,492 s each on 32 vCPUs (AMD EPYC 9755).", "LAK transmission in our DFT code, in which at least one calculation stopped for want of memory (234 atoms): 962 s on 32 vCPUs (AMD EPYC 9755).", "LAK transmission in our DFT code, 4 runs (78 to 234 atoms): 797 to 3,549 s each on 32 vCPUs (AMD EPYC, AMD EPYC 9755, Intel Xeon).", "PBEsol transmission in our DFT code (78 atoms): 48 s on one H100.", "r²SCAN relaxation of a bicrystal and its third vector, in our DFT code, 2 runs (44 atoms): 54 to 134 s each on 16 vCPUs (AMD EPYC 9755, Intel Xeon)."]}